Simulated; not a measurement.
{"molecule": "Zn(SH)2", "what": "The cross section and rate for the ionisation of bis(sulfanyl)zinc by electrons, with its polarisability, in the gas", "formula": "H2S2Zn", "ligands": {"SH": "sulfanyl"}, "about": "Each species is calculated as one molecule in vacuum, in its lowest form found. Molecules are chosen to fill series, and some have never been made.", "series": ["The ions of M(SH)2, in the gas", "The ions of Zn(SH)X, in the gas", "The ions of ZnX2, in the gas", "The ions of ZnH₂₋ₙ(SH)ₙ, in the gas", "The ions of ZnMe₂₋ₙ(SH)ₙ, in the gas", "The ions of ZnEt₂₋ₙ(SH)ₙ, in the gas"], "method": {"structure": "The lowest form found of the neutral, a singlet, from starts that the learned potential OrbMol-v2 proposed. It was relaxed in ωB97X-D3(BJ), in PySCF.", "cross_section": "The binary-encounter-Bethe (BEB) model of Kim and Rudd (Phys. Rev. A 50, 3954), a formula with no fitted constant, on the binding and kinetic energies of Hartree–Fock orbitals from PySCF 2.15.1. Those are in def2-TZVP. The level with the largest share (96%) of the orbital that ωB97X-D3(BJ)'s ion lacks is moved to ωB97M-V's vertical ionisation energy, as is any that lies above that, and the others keep Hartree–Fock's energies, which are often too deep. The rates depend strongly on those levels, so they're rougher than the peak. It's the total over all the ions that a collision gives, but leaves out excitation followed by autoionisation. Orbitals of like energies are listed together. Atoms beyond Ne have that basis uncontracted, and SBKJC core potentials, after Huo and Kim (Chem. Phys. Lett. 319, 576). Ionisation from those cores is left out.", "on_G₀W₀'s_levels": "The same sum, on ωB97X-D3(BJ)'s orbitals in that basis, with their binding energies from PySCF's G₀W₀ (density-fitted, by analytic continuation), and with no level moved. Each estimates a band of the photoelectron spectrum, without spin–orbit coupling, though beyond about 20 eV a real band often breaks up into satellites. Levels that DFT puts deeper than 40 eV only keep DFT's energies, and are marked so. A level's make-up is Löwdin's, in the free atoms' orbitals.", "dipole_and_polarisability": "ωB97M-V without its VV10 term, in PySCF, with all electrons in x2c-TZVPPall and diffuse functions. The polarisability is the electronic part alone, from the dipole in small static fields."}, "checks_against_measurements": ["On 13 measured peak cross sections of main-group molecules (etchants, CO2 and halides of Si, Ga, Ge and Sn), BEB on Hartree–Fock's levels is off by a mean of 1.54 Å² (20.6%), and it misses the limits that were set beforehand (20% in values, 50% in their differences, and 85% of those with the right sign). Its mean signed error is -9.8%, and its largest is 3.71 Å². Its differences between related molecules are 38% off, and 10 of the 11 that are clearly not zero have the right sign. On those 13, BEB on G₀W₀'s levels is off by 22.7%, and misses the limits too. On 7 more (alcohols, oxides of nitrogen and C2H2), which are too few to judge, the two are off by 12.5% and 20.6%, or 16.1% and 19.5% with a rough value for SiMe4.", "The rates, and the cross sections away from the peak, aren't checked.", "On 240 measured photoelectron bands up to 20 eV, of 50 small closed-shell molecules with no metal (matched in order), G₀W₀ is off by a mean of 0.24 eV (1.6%) and at most 1.0 eV, which passes the limit of 3% that was set beforehand. On 58 measured first bands of closed shells, many with heavy atoms, G₀W₀ is off by a mean of 0.15 eV (1.3%) and at most 0.5 eV, which passes the limit of 3% that was set beforehand. Radicals' aren't checked.", "On 16 measured polarisabilities (of hydrides, halides, three metallocenes and OsO4), ωB97M-V is off by a mean of 0.31 Å³ (3.6%), which passes the limit of 6% that was set beforehand, as do its trends. It had no case like this one, so this counts as unchecked."], "vertical_ionisation_energy_eV": {"ωB97M-V": 9.85, "PBE0-D3(BJ)": 9.51, "r²SCAN-D4": 9.32, "B2GP-PLYP-D3(BJ)": 9.78, "CCSD(T)": 9.88}, "Hartree–Fock_orbitals_[binding_eV,kinetic_eV,electrons]": [[10.2, 20.0, 4, "moved to the ionisation energy"], [11.1, 20.5, 2], [12.4, 22.3, 2], [14.6, 20.8, 2], [14.7, 25.4, 2], [22.3, 258.4, 2], [22.9, 300.4, 8], [25.6, 12.5, 2], [26.3, 41.2, 2], [107.4, 151.2, 6], [159.7, 79.2, 2]], "BEB_cross_section_Å²": {"10 eV": 0.0504, "12 eV": 0.889, "15 eV": 2.54, "20 eV": 5.18, "30 eV": 8.29, "50 eV": 10.5, "70 eV": 10.7, "100 eV": 10.2, "200 eV": 7.95, "500 eV": 4.77, "1000 eV": 2.96}, "its_peak": {"eV": 64, "Å²": 10.8}, "BEB_rate_coefficient_for_Maxwellian_electrons_m³_per_s": {"kT = 2 eV": {"value": 4.3e-16, "with_the_methods'_highest_and_lowest_ionisation_energies": [4.3e-16, 5.7e-16]}, "kT = 3 eV": {"value": 3.3e-15, "with_the_methods'_highest_and_lowest_ionisation_energies": [3.2e-15, 3.9e-15]}, "kT = 5 eV": {"value": 1.9e-14, "with_the_methods'_highest_and_lowest_ionisation_energies": [1.9e-14, 2.1e-14]}, "kT = 10 eV": {"value": 8.7e-14, "with_the_methods'_highest_and_lowest_ionisation_energies": [8.7e-14, 9.4e-14]}}, "on_G₀W₀'s_levels": {"G₀W₀_levels_[binding_eV,kinetic_eV,electrons,make-up]": [[9.9, 22.7, 4, "97% S 3p"], [10.8, 21.1, 2, "96% S 3p"], [12.1, 26.4, 2, "68% S 3p"], [14.0, 25.4, 2, "59% S 3p, 24% H 1s"], [14.1, 39.5, 2, "52% S 3p, 23% H 1s"], [18.0, 292.1, 10, "96% Zn 3d"], [22.2, 12.6, 2, "78% S 3s, 20% H 1s"], [22.6, 21.5, 2, "68% S 3s"], [91.6, 150.5, 6, "100% Zn 3p", "DFT's"], [138.9, 78.8, 2, "99% Zn 3s", "DFT's"]], "BEB_cross_section_Å²": {"10 eV": 0.0203, "12 eV": 0.843, "15 eV": 2.53, "20 eV": 5.15, "30 eV": 8.57, "50 eV": 11.0, "70 eV": 11.3, "100 eV": 10.8, "200 eV": 8.59, "500 eV": 5.23, "1000 eV": 3.27}, "its_peak": {"eV": 66, "Å²": 11.3}, "BEB_rate_coefficient_for_Maxwellian_electrons_m³_per_s": {"kT = 2 eV": 4.2e-16, "kT = 3 eV": 3.2e-15, "kT = 5 eV": 1.9e-14, "kT = 10 eV": 8.9e-14}, "agreement": "Its first level, at 9.93 eV, is 1% above ωB97M-V's vertical ionisation energy. Its peak is 5% above that on Hartree–Fock's levels, and its rate at kT = 3 eV is 2% below theirs."}, "in_ωB97M-V": {"dipole_moment_D": 0.86, "mean_polarisability_Å³": 10.5}, "atoms_in_ωB97X-D3(BJ)_Å": "Zn 0.000 0.000 0.000; S 0.999 -0.619 -1.808; H 1.490 0.605 -2.049; S -1.021 0.605 1.800; H 0.031 0.326 2.584", "run_times": ["ωB97X-D3(BJ) relaxations of a neutral species, with its vibrations, and its single points in four functionals and with spin–orbit coupling, and its ions at that structure, its Hartree–Fock orbitals and its dipole in small fields, in PySCF (5 atoms): 201 s on 4 vCPUs (AMD EPYC).", "ωB97X-D3(BJ) single points of a neutral and its cation, with the neutral's Hartree–Fock orbitals and G0W0 levels, in PySCF (5 atoms): 51 s on 4 vCPUs (AMD EPYC)."]}